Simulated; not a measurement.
{"formula": "Cu2CdSnSe4", "space_group": "I-42m", "property": "relaxed structure and ground state", "method": {"name": "vdW-DF2", "program": "VASP 6.6.1", "in_general": "The crystal is relaxed with density functional theory in VASP, a plane-wave PAW code, using vdW-DF2, a nonlocal van der Waals functional, with spin. DFT starts from a learned potential's guess (PET-MAD or PET-OMat) where that lies near the starting structure, and from the starting structure too where the guess goes far. A few collinear magnetic orders are tried wherever a moment survives, and the relaxation keeps the starting symmetry unless such an order lowers it. All this is at 0 K, for perfectly ordered crystals, without zero-point energy, spin–orbit coupling or a Hubbard U. VASP gives the energies, forces and stresses, and our own optimiser moves the atoms and the cell, with the stress corrected for the finite cutoff."}, "structure": {"cell": {"a": 6.111, "c": 11.994}, "sites": [["Cu", "4d", 0, 0.5, 0.25], ["Cd", "2a", 0, 0, 0], ["Sn", "2b", 0, 0, 0.5], ["Se", "8i", 0.2452, 0.2452, 0.3601]], "relaxed_in": "vdW-DF2", "starting_structure": "a measured one from the Crystallography Open Database", "before_relaxation": {"space_group": "I-42m", "cell": {"a": 5.834, "c": 11.404}, "sites": [["Cu", "4d", 0, 0.5, 0.25], ["Cd", "2a", 0, 0, 0], ["Sn", "2b", 0, 0, 0.5], ["Se", "8i", 0.2379, 0.2379, 0.3624]]}}, "values": {"volume_Å3_per_atom": 28.0, "density_g_per_cm3": 5.0, "formation_energy_eV_per_atom": -0.389, "band_gap_eV": 0.0, "magnetic_order": "none"}, "measured": ["Measured at an unlisted temperature: a = 5.834 Å and c = 11.404 Å (Olekseyuk et al., Journal of Alloys and Compounds 340, 141, 2002; COD 1531985). The relaxed volume is 15.4% larger. In the measured cell, the relaxed fractional coordinates put every atom within 0.07 Å of its measured place."], "notes_on_the_results": {"notes": ["Relaxed Cu₂CdSnSe₄: space group I-42m, 8 atoms in the primitive cell, 28.00 Å³ per atom, 5.00 g/cm³", "Neighbours: Cu has 4 Se at 2.53 Å [CuSe₄ tetrahedron, angles 106 to 117°]. Cd has 4 Se at 2.77 Å [CdSe₄ tetrahedron, angles 105 to 112°]. Sn has 4 Se at 2.70 Å [SnSe₄ tetrahedron, angles 103 to 113°]. Se has 2 Cu at 2.53 Å, 1 Sn at 2.70 Å and 1 Cd at 2.77 Å.", "Formation energy: −0.389 eV per atom, from fcc Cu (space group Fm-3m), hcp Cd (space group P6_3/mmc), grey Sn (space group Fd-3m) and trigonal Se (space group P3_121).", "Magnetism: no moments. No lower state came from starting with parallel spins.", "Band gap (vdW-DF2): none, as the valence and conduction bands overlap, by at least 0.03 eV. The density of states at the Fermi level, averaged over about 0.1 eV, is 0.05 per eV per atom."]}, "run_times": {"this_calculation": ["VASP, vdW-DF2 single point, 4 runs (8 atoms): from 25 s (3×3×3 k-mesh, spin-polarised, light settings) to 80 s (147 k-points, spin-polarised, light settings) on 16 vCPUs, summing to 3.5 min.", "The learned potential PET-OMat, finite-difference Hessian to precondition DFT's relaxation (8 atoms): 10 s on 4 vCPUs (AMD EPYC).", "VASP, vdW-DF2 relaxation (8 atoms, 5×5×5 k-mesh, 4 steps): 1.9 min on 16 vCPUs (AMD EPYC).", "VASP, vdW-DF2 single point with band energies (8 atoms, 200 k-points, bands at 274 k-points): 4.5 min on 16 vCPUs (Intel Xeon).", "Together these used 2.7 vCPU-hours."]}}